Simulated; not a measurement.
{"formula": "CaTiGeO5", "space_group": "C2/c", "property": "point defect", "of": {"defect": "O vacancy", "site": ["O", "4e", 0, 0.0669, 0.25]}, "method": {"name": "r²SCAN supercell at one k-point, searched from several starting structures in PBEsol, corrected for its size, and set against HSE06's band edges", "program": "VASP 6.6.1, with our DFT code for the band edges and the permittivity, and pydefect 0.10.1 for the correction", "known_error": "Seven anion vacancies' levels were 0.6 eV from measured ones on average; formation energies were 0.5 eV off for Schottky and Frenkel pairs, nearly all in halides, and a like calculation of neutral oxygen vacancies was 0.8 eV off."}, "notes": ["In such a compound of Ti, HSE06's gap may be too wide as well as too narrow, and the levels' depths err with it. The edges' error also passes into the formation energies of charged states, and of those with a shallow or localised carrier.", "The remaining notes are on the crystal's structure and ground state.", "In a wide-gap oxide of Ti, V, Nb, Ta, Mo or W, the gap in r²SCAN is typically 0 to 15% below the measured edge of absorption, by our tests."], "caution": "Some of these results are doubtful; see the notes after them.", "structure": {"cell": {"a": 6.67, "b": 8.881, "c": 7.133, "beta": 113.68}, "sites": [["Ca", "4e", 0, 0.3256, 0.25], ["Ti", "4a", 0, 0, 0], ["Ge", "4e", 0, 0.6815, 0.25], ["O", "4e", 0, 0.0669, 0.25], ["O", "8f", 0.1055, 0.2088, 0.6065], ["O", "8f", 0.1902, 0.4424, 0.921]], "relaxed_in": "r²SCAN", "starting_structure": "a calculated one from the Materials Project"}, "values": {"host_band_gap_eV": 4.48, "stable_charges": [2, 1, 0], "further_charges_may_be_stable": true, "transition_levels": [{"charges": "+2/+1", "above_valence_band_eV": 3.92, "below_conduction_band_eV": 0.56, "kind": "electron localised at the defect"}, {"charges": "+1/0", "above_valence_band_eV": null, "below_conduction_band_eV": null}], "formation_energy_with_fermi_level_at_valence_band_top_eV": {"+2": -5.37, "+1": -1.45, "0": null}, "formation_energy_with_fermi_level_in_mid_gap_eV": -0.89, "growth_for_these_energies": {"favours_the_defect": "most", "chemical_potentials_from_elements_at_0_K_eV": {"O": -2.83}, "in_equilibrium_with": ["elemental Ge", "solid CaTiO₃ from the Materials Project"]}, "opposite_growth": {"chemical_potentials_from_elements_at_0_K_eV": {"O": -1.1}, "in_equilibrium_with": ["O₂ gas at 1000 K and 1 bar"], "adds_to_formation_energy_eV": 1.73}, "unpaired_electrons": {"+2": 0, "+1": 1}, "capture_of_a_carrier": {"charge_before": 1, "captures": "hole", "zero_phonon_line_eV": 3.92, "relaxation_energy_eV": 0.93, "mean_phonon_energy_meV": 87, "huang_rhys_factor": 10.7, "classical_barrier_to_nonradiative_capture_eV": 2.39, "emission_peak_if_radiative_eV": 2.99, "emission_width_at_300_K_eV": 0.69}}, "ground_state": {"method": "r²SCAN", "program": "our DFT code", "energy_above_hull_meV_per_atom": 0, "magnetic_order": "none"}, "notes_on_the_results": {"notes": ["By its imaginary polar vibration the perfect crystal would distort at 0 K, and these numbers are for the undistorted form.", "Charges from +2 to 0 were calculated, in a supercell of 80 atoms whose images lie 10.0 Å apart. There, at one mean-value k-point, away from Γ, VASP relaxed seven defect structures with PBEsol, and then, with r²SCAN, the best at each charge that the defect held. A relaxation stops, often at its first step in the second functional, once it is predicted to gain under 4 meV more in the first or 8 meV in the second, and that gain is counted. One that runs out of steps may have up to 50 meV left. The size correction (after Kumagai and Oba) uses a static permittivity taken as 16 to over 200 by axis. In our DFT code's perturbation theory with r²SCAN a polar vibration is imaginary, at 90i cm⁻¹, so the crystal has no static permittivity of its own, and that vibration is taken as real and very soft. Of three sites it is on the one that is lowest at a charge of +2, by 0.63 and 1.27 eV in PBEsol. Its other charges were started only there, and on another site its levels may differ.", "Aligned by the mean electrostatic potential, HSE06's valence-band top lies 0.72 eV below r²SCAN's, and its conduction-band bottom 0.50 eV above r²SCAN's, whose gap is 3.27 eV with the supercell's settings. Unless it is said below, a deep level stays put while those edges move, so its depth changes by that edge's shift.", "At the level (+2/+1) the electron is localised on a single Ti (one with 5 O neighbours). Its energy is taken from the orbital that it fills, in the distorted cell with that orbital empty, since r²SCAN would spread it out, and moves with the conduction-band bottom from r²SCAN to HSE06. The level (+1/0) isn't given: a further electron may well be held like the one before it, but this method can't show how deeply. It isn't known whether the defect can turn negative.", "At a charge of +2, its 2 nearest Ti (at first 1.88 Å away) move about 0.25 Å outwards. At a charge of +1 the defect has the localised electron. 87% of its orbital is on one Ti. The Ti's 5 bonds to O, of 1.71 to 2.00 Å, lengthen by between 0.05 and 0.11 Å.", "At a charge of +1 the defect can capture a hole from the valence-band top, which frees 3.92 eV. The atoms then move, by 1.5 amu^½ Å in mass-weighted distance, and give 0.93 eV to phonons, so the emission peaks at 2.99 eV. Of that relaxation, 0.35 eV is the correction for the cell's size, mostly for the ions' polarisation beyond it. The motion and its forces are only those within the cell. By the forces that set off that motion, the phonons' mean energy is 87 meV, and so the Huang–Rhys factor is 11. That makes the band 0.67 eV wide at half its height in the cold, and 0.69 eV at 300 K. The two states' parabolas cross 2.4 eV up, which is the classical barrier to capture without light. Any error in HSE06's gap passes into these energies. Stiff modes rule the phonons' mean energy, so the Huang–Rhys factor is a lower bound. In our tests in GaN, this method's emission peaks were 0.15 to 0.9 eV too low.", "Whether the perfect crystal traps an electron as deeply isn't known.", "These numbers aren't settled, and are only for information. With the Fermi level at the valence-band top, the formation energy came out at 3.02 eV or less at a charge of 0. A bound isn't a run's energy, but that of the next charge with a weakly bound carrier added.", "O₂ is taken as no richer than at 1000 K and 1 bar, and all else is at 0 K. With the Fermi level less than 2.69 eV above the valence-band top its energy is below zero, so it would form until it had pushed the Fermi level back."]}, "run_times": {"this_property": ["Our DFT code, r²SCAN single point (16 atoms, 48 k-points): 10 s on 4 vCPUs (AMD EPYC).", "Our DFT code, HSE06 single point with band energies (16 atoms, 30 k-points, bands at 2 k-points): 52 s on 16 vCPUs (AMD EPYC).", "Our DFT code, r²SCAN single point with band energies (16 atoms, 120 k-points, bands at 4 k-points): 18 s on 4 vCPUs (AMD EPYC).", "Our DFT code, r²SCAN DFPT Γ-point phonons, permittivity and Born charges with their ground state (16 atoms, 48 k-points, further k-points of its own for the field's response): 43 s on 16 vCPUs (AMD EPYC).", "pydefect, finite-size charge corrections, 9 runs: 3 to 8 s each on 4 vCPUs, summing to 36 s.", "Its runs, timed or not, include those on the perfect crystal, and any on an element, but not those behind its hull of competing phases."]}}